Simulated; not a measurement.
{"formula": "BiGaO3", "space_group": "R-3", "property": "refractive index and optical absorption", "method": {"name": "r²SCAN+rVV10 by independent particles, moved to HSE06's gap, without excitons, local fields, phonons or spin–orbit coupling", "program": "dft", "known_error": "In our tests on 54 crystals with direct gaps over 1.2 eV, it missed the refractive index measured below the gap by 3% on average, while Abbe numbers were about a quarter too high, and absorption near the edge was often only half the measured."}, "notes": ["Local fields would lower the index and the absorption most for light polarised perpendicular to its layers. In our tests on four layered semiconductors, that index less the one within the layers was 0.2 to 0.6 too high, so a large birefringence may be half the real one, and a small one many times too small or of the wrong sign. If p, d or f levels of Bi form a band edge, spin–orbit coupling mixes them, which can brighten a weak or forbidden transition, though not one that parity forbids.", "Coordinates of k are in the reciprocal axes of the conventional cell.", "The remaining notes are on the crystal's structure and ground state.", "Without spin–orbit coupling, a wide gap in r²SCAN+rVV10 of an oxide of Bi is typically within about 10% of the measured edge of absorption.", "With spin–orbit coupling a gap in r²SCAN+rVV10 is usually too narrow, so it needn't be nearer the real one than the gap without."], "caution": "Some of these results are doubtful; see the notes after them.", "values": {"refractive_index_at_long_wavelengths": 2.11, "electronic_permittivity": 4.46, "refractive_index_at_589_nm": 2.18, "refractive_index_at_589_nm_by_polarisation": {"across c": 2.22, "along c": 2.11}, "birefringence_at_long_wavelengths": 0.1, "birefringence_at_589_nm": 0.109, "abbe_number": 21, "onset_of_direct_absorption_at_1_per_μm_eV": 4.23, "onset_above_band_gap_eV": 0.07, "onset_of_direct_absorption_at_10_per_μm_eV": 4.73, "direct_absorption_at_589_nm_per_μm": 0, "efficiency_of_an_ideal_solar_cell_0.5_μm_thick_by_direct_absorption_percent": 0.0}, "structure": {"cell": {"a": 5.131, "c": 19.093}, "sites": [["Bi", "6c", 0, 0, 0.108], ["Ga", "6c", 0, 0, 0.3339], ["O", "18f", 0.0008, 0.3606, 0.943]], "relaxed_in": "r²SCAN+rVV10", "starting_structure": "a calculated one from the Open Quantum Materials Database"}, "ground_state": {"method": "r²SCAN+rVV10", "program": "dft", "energy_above_hull_meV_per_atom": 75, "magnetic_order": "none"}, "notes_on_the_results": {"notes": ["Every transition is moved up by 0.78 eV, which makes the least direct gap 4.23 eV, as in HSE06. The band gap in HSE06 is 4.16 eV, and without phonons nothing is absorbed between the two.", "The transition across r²SCAN+rVV10's least direct gap, at a point near k = (0.62, −0.32, 0.59), is weak: its Kane energy 2|p|²/m is 0.81 eV, as a mean over polarisations (1.1 across c and 0.19 along c). The first transition at that point whose mean Kane energy is 1 eV or more lies 1.16 eV higher.", "The polarisations' onsets lie close together: their spread, from where one reaches 1 per μm to where all do, is 0.01 eV.", "Up to 11 eV, the mean ε₂, smoothed by 0.1 eV, has peaks of 6.7 at 5.5 eV and 5.7 at 7.3 eV.", "Spin–orbit coupling, which is left out, narrows the least direct gap by 0.14 eV, and may move the onsets by as much.", "The onsets share the error of HSE06's gap. In our tests on crystals other than halides to which it gave 4 to 6 eV, HSE06 missed 14 measured band gaps by 0.4 eV on average, nearly always too narrow, and 28 edges of absorption by as much, either way.", "The remaining notes are on the crystal's structure and ground state.", "Another structure of this formula, a measured one (COD 4002370) in space group Pcca, lies 59 meV per atom below the crystal."]}, "run_times": {"this_property": ["HSE06 single point with band energies (10 atoms, 49 k-points, bands at 7 k-points): 15 s on 16 vCPUs (AMD EPYC).", "r²SCAN+rVV10 single point with independent-particle optics (10 atoms, 196 k-points, 78 bands, k·p interpolation between the k-points): 30 s on 4 vCPUs (AMD EPYC).", "r²SCAN+rVV10 single point with independent-particle optics (10 atoms, 196 k-points, 1 k-point for the optics, 17 empty bands): 19 s on 4 vCPUs (AMD EPYC).", "Together these used 7.3 vCPU-minutes."]}}